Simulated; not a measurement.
{"formula": "MgCr2O6", "space_group": "C2/m", "property": "orbital make-up of the electronic states", "method": {"name": "r²SCAN+U (U = 1 eV on Cr), with Löwdin's projections of the states", "program": "our DFT code", "known_error": "In our tests on eleven compounds of Cr to Ni, VASP's U, which acts on other orbitals than our DFT code's, gave the d states 1 to 9 points more of the valence edge, in one made the lowest empty state another band's, and moved the d states' centre up by up to 0.4 eV and the anion's p down by up to 0.6 in the five where those were compared, while another choice of orbitals often changes a share by 10 to 60% of itself."}, "notes": ["Our DFT code projects the states on free atoms' orbitals, made orthogonal by Löwdin's method, and our own script averages over energy, so counts and shares are approximate.", "A shell's centre is the mean energy of the middle 80% of its filled states, over all its element's atoms, and its marks are the means around their 10% and 90% points. Its count includes its share of the bonds, so a formally empty shell has one too.", "What a shell has below the lowest energy that is counted, as in the 2s bands of N, O and F, is left out, so its count can be short.", "Energies are from the valence-band top, and states are counted down to −12 eV. A shell may have gaps between its marks, so its centre is a mean and needn't be a level. Weight in a distant band can pull a mark far out, and the centre too.", "The U lowers the filled states of the shell that it acts on and raises the empty ones, so these figures depend on its size.", "The shares of the highest filled and the lowest empty state are means over any states that are degenerate with them. Those within 0.3 eV can differ, since a flatter band nearby can outweigh that state.", "The rest of the states lies in shells that aren't named, such as most elements' outer s, or in no orbital, as between the atoms. Most metals' empty p shells aren't projected on, so their neighbours' counts and shares take in part of that weight.", "The remaining notes are on the crystal's structure and ground state.", "r²SCAN+U can choose the wrong magnetic order, or give one to a crystal that really has none."], "caution": "The crystal's structure or ground state is in some doubt; see the notes after the results.", "structure": {"cell": {"a": 9.791, "b": 3.559, "c": 6.594, "beta": 102.49}, "sites": [["Mg", "2a", 0, 0, 0], ["Cr", "4i", 0.2406, 0, 0.6782], ["O", "4i", 0.094, 0, 0.7468], ["O", "4i", 0.2298, 0, 0.3862], ["O", "4i", 0.3803, 0, 0.8815]], "relaxed_in": "r²SCAN+U (U = 1 eV on Cr)", "starting_structure": "a calculated one from the Alexandria database"}, "values": {"filled_shells": {"Cr 3d": {"electrons_per_atom": 3.9, "centre_eV": -4.46, "lower_mark_eV": -6.4, "upper_mark_eV": -1.1}, "O 2p": {"electrons_per_atom": 4.8, "centre_eV": -3.74, "lower_mark_eV": -6.0, "upper_mark_eV": -1.7}}, "shares_within_0.3_eV_of_the_valence_band_top_percent": {"O 2p": 50, "Cr 3d": 46, "the rest": 3}, "shares_within_0.3_eV_of_the_conduction_band_bottom_percent": {"Cr 3d": 57, "O 2p": 36, "the rest": 7}, "shares_of_the_highest_filled_state_percent": {"O 2p": 54, "Cr 3d": 44, "the rest": 2}, "shares_of_the_lowest_empty_state_percent": {"Cr 3d": 59, "O 2p": 34, "the rest": 7}}, "ground_state": {"method": "r²SCAN+U", "program": "our DFT code", "energy_above_hull_meV_per_atom": 122, "magnetic_order": "antiferromagnetic", "kind_of_order_is_decided_in_this_method": false}, "notes_on_the_results": {"notes": ["The remaining notes are on the crystal's structure and ground state.", "Another structure of this formula, one from Alexandria in space group Amm2, lies 38 meV per atom below the crystal.", "The magnetic order is undecided, since the lowest states are too close to rank with confidence.", "The gap depends on the order: in r²SCAN+U and on the same k-points, another state, with a net moment of 2.0 μB per formula unit, has a gap that is 0.09 eV narrower.", "The electrons with a U may settle in several states, and this is the lowest that a search found in this cell.", "In our tests on oxides of tetravalent or pentavalent Cr, so narrow a gap in r²SCAN with a U was typically a quarter of HSE06's. So it may be several times too narrow, though the only one that we could set against measurement was too wide."]}, "run_times": {"this_property": ["Our DFT code, r²SCAN+U single point with density of states (18 atoms, 9×9×9 k-mesh, 17×17×17 k-mesh for the density of states, spin-polarised): 2.5 min on 16 vCPUs (AMD EPYC)."]}}